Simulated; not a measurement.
{"formula": "ScNbO4", "space_group": "Cmmm", "property": "spin–orbit splittings at the band edges", "method": {"name": "r²SCAN with spin–orbit coupling", "program": "dft", "known_error": "In our tests on 11 semiconductors with no atom heavier than tellurium, r²SCAN's split-off energies were typically 5% under the measured ones (in Carrier and Wei, arXiv:cond-mat/0403409), while its gaps are usually too narrow, and its spin splittings have had only one test against measurement (Sakano et al., arXiv:1205.3005)."}, "notes": ["The bands, and so the gap, were made self-consistent with spin–orbit coupling, with no atom moved.", "The crystal has an inversion, which with time reversal keeps every level twofold, so no band's spins are split.", "Coordinates of k are in the reciprocal axes of the conventional cell.", "The remaining notes are on the crystal's structure and ground state.", "The gap in r²SCAN is typically 20 to 30% too narrow, by our tests."], "structure": {"cell": {"a": 6.654, "b": 6.849, "c": 3.125}, "sites": [["Sc", "2a", 0, 0, 0], ["Nb", "2c", 0.5, 0, 0.5], ["O", "4h", 0.2066, 0, 0.5], ["O", "4i", 0, 0.3132, 0]], "relaxed_in": "r²SCAN", "starting_structure": "a calculated one from the Alexandria database"}, "values": {"r²SCAN_gap_without_the_coupling_eV": 2.58, "r²SCAN_gap_with_the_coupling_eV": 2.58, "valence_top_at": "Γ", "conduction_bottom_at": "zone-boundary point k = (0, 1, 0)", "valence_spin_splitting_meV": 0, "valence_spin_splitting_coefficient_α_eV_Å": 0, "conduction_spin_splitting_meV": 0, "conduction_spin_splitting_coefficient_α_eV_Å": 0}, "measured": ["Measured on ScNbO4 (monoclinic wolframite-type, P2/c): band gap 4.8 eV (powder, UV-vis diffuse reflectance).", "Measured on ScNbO4 (P2/c): optical gap 4.8 eV (from a fit with excitons, not a Tauc plot, at room temperature, by diffuse reflectance, on a powder)."], "ground_state": {"method": "r²SCAN", "program": "dft", "energy_above_hull_meV_per_atom": 58, "magnetic_order": "none"}, "notes_on_the_results": {"notes": ["Without the coupling, neither edge is a threefold level that lies clear of the other bands, so no split-off energy is given.", "The remaining notes are on the crystal's structure and ground state.", "The crystal lies 58 meV per atom above another structure of this formula, one from the Materials Project in space group P2/c."]}, "run_times": {"this_property": ["r²SCAN+SOC single point with band energies (6 atoms, 128 k-points, with a search for the band edges over many further k-points): 6 s on 16 vCPUs (AMD EPYC)."]}}